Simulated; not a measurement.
{"series": "Knocking Mo, kicked with one shared ligand, off a monolayer of MoS₂, along the normal, after a modification (S replaced by O)", "what_changes": "the coverage, and with it the site", "about": "These values are gathered from the members' own records, and the series may have further members that aren't given here. A pair of members is compared in the methods that have both. The methods disagree on it if two put it in opposite orders, each by more than any stated margin, and it's otherwise too close to tell if one is within that margin. Signs are counted likewise. A percentage is null where the mean size is within the margin. Agreement between methods doesn't show that they're right.", "quantities": [{"quantity": "the least kick that takes it off, in eV", "methods_and_checks": ["Molecular dynamics in r²SCAN in VASP, on few k-points, with each threshold found to within 3%. Where surfaces are compared, each has one site, chosen for its few bonds to the host, and beside a foreign atom if any is. It needn't be the easiest site. A group's atoms all get the same velocity, and the threshold for a recoil of just one of them could be quite different. A sample was searched again in other functionals. Three thresholds in r²SCAN were checked against electron-beam damage. A threshold's largest part is the energy to free an atom, which was checked by 24 elements' cohesive energies, without zero-point or spin–orbit terms. In r²SCAN those are a mean of 0.36 eV (6%) off, and the differences between elements 0.51 eV (25%), of which 94% have the right sign. The three thresholds meet the marks that were set beforehand, and those differences miss theirs, of 20%. Neither check has a surface of this sort, so it's unchecked."], "members": [{"member": "1 in the cell, or 0.7 per nm²: MoO from atom 19, with 7 bonds to Mo and S", "note": "It probably has to squeeze past another atom.", "r²SCAN": 18.7}, {"member": "4 in the cell, or 2.9 per nm²: MoO from atom 29, with 7 bonds to Mo, O and S", "note": "MoO₂ leaves. It probably has to squeeze past another atom.", "r²SCAN": 18.8}, {"member": "12 in the cell, or 8.6 per nm²: MoO from atom 16, with 7 bonds to Mo, O and S", "note": "It probably has to squeeze past another atom.", "r²SCAN": 17.8}]}, {"quantity": "the frozen removal energy, in eV", "methods_and_checks": ["In VASP, on few k-points. The energy to take the kicked atoms far away with every atom frozen, theirs and the slab's, as single points on the r²SCAN structure. The slab and the free atoms are each neutral, and each the lowest that a few starting spins led to. The other methods start from r²SCAN's electronic states, and only rVV10 has long-range dispersion. Nothing relaxes, so it's more than a desorption energy. It can't be measured."], "members": [{"member": "1 in the cell, or 0.7 per nm²: MoO from atom 19, with 7 bonds to Mo and S", "r²SCAN": 15.27, "r²SCAN+rVV10": 15.71, "PBEsol": 16.56, "RPBE": 13.9, "HSE06": 15.18}, {"member": "4 in the cell, or 2.9 per nm²: MoO from atom 29, with 7 bonds to Mo, O and S", "r²SCAN": 15.39, "r²SCAN+rVV10": 15.82, "PBEsol": 16.63, "RPBE": 13.92, "HSE06": 15.38}, {"member": "12 in the cell, or 8.6 per nm²: MoO from atom 16, with 7 bonds to Mo, O and S", "r²SCAN": 14.42, "r²SCAN+rVV10": 14.83, "PBEsol": 15.59, "RPBE": 12.95, "HSE06": 14.37}], "agreement": {"margin": 0.1, "all methods": {"on_each_member's_sign": {"agree": 3, "disagree": 0}, "on_each_pair's_order": {"agree": 2, "disagree": 0, "too_close_to_tell": 1}}, "r²SCAN+rVV10 against r²SCAN": {"on_each_member's_sign": {"agree": 3, "disagree": 0}, "on_each_pair's_order": {"agree": 3, "disagree": 0}, "mean_difference": 0.427, "mean_absolute_difference_as_percent_of_the_mean_size": 2.8, "mean_absolute_difference_in_changes_between_members_as_percent_of_their_mean_size": 3.1}, "PBEsol against r²SCAN": {"on_each_member's_sign": {"agree": 3, "disagree": 0}, "on_each_pair's_order": {"agree": 2, "disagree": 0, "too_close_to_tell": 1}, "mean_difference": 1.23, "mean_absolute_difference_as_percent_of_the_mean_size": 8.2, "mean_absolute_difference_in_changes_between_members_as_percent_of_their_mean_size": 12.4}, "RPBE against r²SCAN": {"on_each_member's_sign": {"agree": 3, "disagree": 0}, "on_each_pair's_order": {"agree": 2, "disagree": 0, "too_close_to_tell": 1}, "mean_difference": -1.44, "mean_absolute_difference_as_percent_of_the_mean_size": 9.6, "mean_absolute_difference_in_changes_between_members_as_percent_of_their_mean_size": 10.3}, "HSE06 against r²SCAN": {"on_each_member's_sign": {"agree": 3, "disagree": 0}, "on_each_pair's_order": {"agree": 3, "disagree": 0}, "mean_difference": -0.05, "mean_absolute_difference_as_percent_of_the_mean_size": 0.3, "mean_absolute_difference_in_changes_between_members_as_percent_of_their_mean_size": 8.2}}}]}